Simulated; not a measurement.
{"title": "Dissociative adsorption, on Ru(0001), with a quarter layer of O in hcp hollows (2×2): Pt(MeCp)Me₃ dissociates at its bond to Me", "sort": "dissociative adsorption", "process": "Steps of this sort occur in chemical vapour and atomic layer deposition. These molecules and this surface are one of many combinations that were calculated for comparison, and need not be a working process.", "equation": "Pt(MeCp)Me₃ → Pt(MeCp)Me₂* + Me*", "notation": "A star marks what is bound to the surface. MeCp is methylcyclopentadienyl and Me is methyl.", "surface": "Ru(0001), with a quarter layer of O in hcp hollows (2×2)", "molecules": ["Pt(MeCp)Me₃, trimethyl(methylcyclopentadienyl)platinum"], "series": [{"series": "on several surfaces: Pt(MeCp)Me₃ dissociates at its bond to Me", "what_changes": "the surface", "here": "Ru(0001), with a quarter layer of O in hcp hollows (2×2)"}], "method": {"slab": "The slab was cut from the bulk crystal, with 4 atomic layers. The lowest 2 are held at the bulk's places. The cell has r²SCAN+rVV10's own lattice constants. For this record DFT relaxed all but the 32 held atoms of the slab's 68 (Ru₆₄O₄), in a periodic cell of 10.79 by 10.79 Å at 120° (1.01 nm²) that is 27.5 Å high.", "dft": "Plane-wave PAW DFT in our DFT code, with a cutoff of 570 eV (around which the plane waves fade out), a 3×3 mesh of k-points shifted from Γ by 0.5 and 0.5 of a step, Gaussian smearing of 0.2 eV and a dipole correction. Each gas is one molecule in a box, at the same cutoff. Structures were converged on r²SCAN+rVV10's own forces, to 0.03 eV/Å unless a doubt says otherwise, by our optimiser, in which a learned potential only chooses the next point. Each energy is then a single point with a search for lower electronic states, magnetic ones included. The values in rev-vdW-DF2 and RPBE are such single points on r²SCAN+rVV10's structures, and not those methods' own minima or saddles. RPBE has no dispersion term, so can put a state that dispersion binds, as it does a large adsorbed molecule, far too high.", "search": "Paths were searched with the potential PET-MAD (PET-MAD-S 1.6, learned from r²SCAN without spin), with D3(BJ) added. From 18 choices of reacting atoms it relaxed 209 poses with the bonds half made, tried to climb from 32 of them to saddles, and drove the bonds from 20 other starts, and found 25 paths, repeats included. The choices were of these sorts: with the molecule's Pt brought to an O atom bonded to three Ru, and its C to a Ru atom bonded to nine Ru; with the molecule's Pt brought to an O atom bonded to three Ru, and its C to a Ru atom bonded to one O and nine Ru; over one Ru atom; with the molecule's Pt brought to a Ru atom bonded to one O and nine Ru, and its C to a Ru atom bonded to nine Ru; with the molecule's Pt brought to a Ru atom bonded to nine Ru, and its C to a Ru atom bonded to one O and nine Ru; with the molecule's Pt brought to a Ru atom bonded to one O and nine Ru, and its C to a Ru atom bonded to one O and nine Ru; with only the ligand brought to a Ru atom bonded to nine Ru. A second learned potential made 192 further searches for saddles and relaxed 200 poses of the adsorbed gas. The path that is given began as the second potential's proposal. 4 of the lowest paths were then tried in DFT. The record gives one that runs downhill from the gas if there is one, and otherwise the lowest, preferring those without side reactions. Each saddle has a negative curvature in DFT, and was followed down on both sides. A lower path, or another reaction altogether, may exist. Any barrier between the gas and the path's start wasn't searched for in DFT.", "zero_point_terms": "They are harmonic, from the vibrations of 6 atoms at and around the reacting bonds, with all the others held. Each is for r²SCAN+rVV10's own states, and needn't suit a method whose value is between others. None is given for a value whose free molecule isn't wholly among those atoms.", "warnings": "The optimiser's points go through the program's interface for dynamics, which can warn of a trajectory's energy whenever the search jumps to an unrelated structure. A real change of electronic state at a given structure shows against its single point, and is then listed as a doubt."}, "known_errors": ["This sort of step missed our check against measurements. Against 10 barriers from the gas to the dissociation of H₂, CH₄ and NH₃ on elemental metals, derived from experiments, r²SCAN+rVV10 was off by 0.34 eV on average (55% of their mean size), and too low in 9. Of 24 differences over 0.3 eV between those cases, r²SCAN+rVV10 had the right sign in 24, and was off by 0.26 eV (35%) on average. Most of the references are for a rigid face, where ours relaxes. That of H₂ on Ru is on the way in from the gas, where ours is a later saddle. No precursor was checked.", "In 97 random steps of this kind, searched with one potential, a second search with twice the tries found a path more than 0.1 eV lower, or one with no barrier, in 16, where barriers averaged 0.9 eV. Three slower ones hadn't ended, and neither search can find a mechanism that wasn't among its routes.", "On our structures, mostly of non-metals, VASP's single points repeated 133 of r²SCAN+rVV10's barriers to 0.008 eV on average (1% of their mean size), and 159 reaction energies to 0.012 eV (1%). A finer k-mesh moved such values by under 0.01 eV on average (under 1%), and by 0.17 eV at most.", "Energies are electronic ones, extrapolated to no smearing, with no zero-point, thermal or entropy terms and no spin–orbit coupling. They hold for this slab and coverage, and the slab's size wasn't varied for this case."], "doubts": ["Some of these results are doubtful; see the notes after them."], "reacting_bonds": {"site_and_mechanism": "over one Ru atom (as the search began, since a pair that it drew together doesn't meet on the path)", "bonds_to_break": ["Pt69–C83"], "pairs_that_the_search_drew_together": ["Pt69–Ru52", "C83–Ru52"]}, "outcome": "One saddle was found on the path.", "values": [{"quantity": "barrier", "definition": "The energy of the saddle less that of the adsorbed complex. The path itself starts 0.44 eV above the latter, and no barrier between those two was calculated.", "eV": {"r²SCAN+rVV10": 0.54, "rev-vdW-DF2": 0.61, "RPBE": 1.39}, "agreement": "The slab's 2 methods with dispersion span 0.07 eV, or 13% of r²SCAN+rVV10's value.", "zero_point_term_to_add_eV": {"r²SCAN+rVV10": -0.1}}, {"quantity": "saddle's energy from the gas", "definition": "The energy of the saddle less that of the reactants apart. It's negative where the saddle lies below the gas's level.", "eV": {"r²SCAN+rVV10": -0.75, "rev-vdW-DF2": -0.4, "RPBE": 1.74}, "agreement": "The slab's 2 methods with dispersion agree on the sign, and span 0.35 eV, or 47% of r²SCAN+rVV10's value. RPBE, without dispersion, has the opposite sign to r²SCAN+rVV10."}, {"quantity": "reverse barrier", "definition": "The energy of the saddle less that of the path's end.", "eV": {"r²SCAN+rVV10": 0.51, "rev-vdW-DF2": 0.47, "RPBE": 0.48}, "agreement": "The slab's 2 methods with dispersion span 0.04 eV, or 8% of r²SCAN+rVV10's value.", "zero_point_term_to_add_eV": {"r²SCAN+rVV10": -0.05}}, {"quantity": "largest rise", "definition": "Each method's own largest rise from one state to a later one, between the reactants and the products, among the states that it calculated. In r²SCAN+rVV10 it's from the adsorbed complex to the saddle.", "eV": {"r²SCAN+rVV10": 0.54, "rev-vdW-DF2": 0.61, "RPBE": 1.74}, "agreement": "The slab's 2 methods with dispersion span 0.07 eV, or 13% of r²SCAN+rVV10's value.", "zero_point_term_to_add_eV": {"r²SCAN+rVV10": -0.1}}, {"quantity": "adsorption energy", "definition": "The energy of the adsorbed complex less that of the reactants apart. It's negative where the gas binds, before it reacts. Only places near the reacting sites were searched.", "eV": {"r²SCAN+rVV10": -1.28, "rev-vdW-DF2": -1.01, "RPBE": 0.34}, "agreement": "The slab's 2 methods with dispersion agree on the sign, and span 0.27 eV, or 21% of r²SCAN+rVV10's value. RPBE, without dispersion, has the opposite sign to r²SCAN+rVV10."}, {"quantity": "reaction energy", "definition": "The energy of the path's end less that of the reactants apart. It's negative where the step releases energy. The product is the minimum in which this path ends, and may not be the lowest.", "eV": {"r²SCAN+rVV10": -1.25, "rev-vdW-DF2": -0.87, "RPBE": 1.26}, "agreement": "The slab's 2 methods with dispersion agree on the sign, and span 0.38 eV, or 30% of r²SCAN+rVV10's value. RPBE, without dispersion, has the opposite sign to r²SCAN+rVV10."}, {"quantity": "reaction energy to the lowest product found", "definition": "The same equation's energy, to the lowest product of a separate search over sites and conformers, which a learned potential proposed and DFT relaxed. No path to that product was calculated. This case's series take this value. Its route or site, before it relaxed: with only the ligand brought to a Ru atom bonded to nine Ru. In it C87 is bonded to H90, H88, H89 and Ru64.", "eV": {"r²SCAN+rVV10": -2.13, "rev-vdW-DF2": -1.67, "RPBE": 0.73}, "agreement": "The slab's 2 methods with dispersion agree on the sign, and span 0.46 eV, or 22% of r²SCAN+rVV10's value. RPBE, without dispersion, has the opposite sign to r²SCAN+rVV10."}], "rate_constants": {"about": "log₁₀ of rates in s⁻¹ over one saddle at one site, by harmonic transition-state theory. Each takes its method's energies, and r²SCAN+rVV10's quantum vibrations of the atoms that the zero-point terms cover, with those under 50 cm⁻¹ raised to that. The spread is that of the methods with dispersion. It isn't the whole error, since tunnelling, other paths, anharmonic motion and the other atoms' entropy are left out. None is given where a barrier is too low for the theory, or from a molecule that the method binds by under 3kT. They haven't been checked against measurements, and aren't rates of growth or etching.", "tables": [{"of": "From the adsorbed complex over the saddle. The molecule can desorb instead, so this doesn't rank gases by how readily they react.", "rates": [{"celsius": 100, "log10_per_second": {"r²SCAN+rVV10": 6.6, "rev-vdW-DF2": 5.5, "RPBE": null}, "spread_in_decades": 1.1}, {"celsius": 200, "log10_per_second": {"r²SCAN+rVV10": 7.9, "rev-vdW-DF2": 7.1, "RPBE": null}, "spread_in_decades": 0.8}, {"celsius": 300, "log10_per_second": {"r²SCAN+rVV10": 8.8, "rev-vdW-DF2": 8.1, "RPBE": null}, "spread_in_decades": 0.7}, {"celsius": 400, "log10_per_second": {"r²SCAN+rVV10": 9.4, "rev-vdW-DF2": 8.8, "RPBE": null}, "spread_in_decades": 0.6}]}, {"of": "Backwards from the path's end over the saddle.", "rates": [{"celsius": 100, "log10_per_second": {"r²SCAN+rVV10": 6.5, "rev-vdW-DF2": 7.0, "RPBE": 6.9}, "spread_in_decades": 0.5}, {"celsius": 200, "log10_per_second": {"r²SCAN+rVV10": 7.9, "rev-vdW-DF2": 8.2, "RPBE": 8.2}, "spread_in_decades": 0.3}, {"celsius": 300, "log10_per_second": {"r²SCAN+rVV10": 8.8, "rev-vdW-DF2": 9.1, "RPBE": 9.0}, "spread_in_decades": 0.3}, {"celsius": 400, "log10_per_second": {"r²SCAN+rVV10": 9.4, "rev-vdW-DF2": 9.7, "RPBE": 9.6}, "spread_in_decades": 0.3}]}]}, "states": {"about": "All of these are r²SCAN+rVV10's, unless a key names another method. An atom's number is its place in the cell, and a bonded neighbour is any atom within about 1.3 times the sum of the covalent radii, which at a saddle can be a mere contact. Energies count from the surface before the step, with any arriving gas far away. An imaginary wavenumber is from DFT's curvature along a direction that the optimiser's model gave, so its size is a lower limit. Stiff vibrations are the harmonic ones above 1300 cm⁻¹, of the atoms around the reacting bonds alone. Where a molecule has no bound empty level, its LUMO is a state of its box. A d band's centre is taken from 10 eV below the Fermi level to 5 eV above. The dipole is the whole cell's, and is positive where its positive end is on top.", "in_order": [{"state": "the surface before the step", "is": "a minimum", "bonded_neighbours_Å": {"Ru52": "O66 2.00, 9 Ru at 2.54 to 2.86"}, "bader_charges_e": {"Ru52": 0.24}, "work_function_eV": 5.29, "d_band_centres_from_the_fermi_level_eV": {"Ru52": -1.88}, "dipole_e_Å": -0.09}, {"state": "the arriving gas", "is": "a molecule of PtC₉H₁₆", "lengths_Å": {"Pt69–C83": 2.06}, "stiff_vibrations_per_cm": [1455, 1467, 3013, 3096, 3114], "bonded_neighbours_Å": {"Pt69": "8 C at 2.06 to 2.35", "C83": "H85 1.09, H86 1.09, H84 1.09, Pt69 2.06"}, "bader_charges_e": {"Pt69": 0.55, "C83": -0.07}, "homo_lumo_gap_eV": {"r²SCAN+rVV10": 4.37}}, {"state": "the adsorbed complex", "is": "a minimum off the path, the lowest that was found with the gas whole, which may lie at another site", "energy_eV": -1.28, "lengths_Å": {"Pt69–C83": 2.06, "H94–Ru64": 1.95, "C91–Ru64": 2.69}, "stiff_vibrations_per_cm": [1447, 1456, 2994, 3091, 3099], "bonded_neighbours_Å": {"Ru64": "H94 1.95, 9 Ru at 2.57 to 2.71", "Pt69": "8 C at 2.06 to 2.35", "C83": "H84 1.09, H85 1.09, H86 1.09, Pt69 2.06", "C91": "H93 1.09, H92 1.09, H94 1.13, Pt69 2.06", "H94": "C91 1.13, Ru64 1.95"}, "bader_charges_e": {"Ru64": 0.04, "Pt69": 0.57, "C83": -0.09, "C91": -0.14, "H94": -0.06, "sum over the atoms from the gas": 0.12}, "work_function_eV": 4.22, "dipole_e_Å": 0.51, "other_bonds_since_the_reactants": "Ru64–H94 formed"}, {"state": "the path's start", "is": "a minimum", "energy_eV": -0.84, "lengths_Å": {"Pt69–C83": 2.13, "Pt69–Ru52": 2.66, "C83–Ru52": 3.4}, "other_bonds_since_the_reactants": "Ru56–H86, Ru64–H94 and O66–Pt69 formed, and Pt69–C70, Pt69–C71, Pt69–C73 and Pt69–C75 parted"}, {"state": "the saddle", "is": "a saddle", "energy_eV": -0.75, "lengths_Å": {"Pt69–C83": 2.38, "Pt69–Ru52": 2.63, "C83–Ru52": 3.55}, "imaginary_wavenumber_per_cm": 322, "stiff_vibrations_per_cm": [1323, 1397, 2594, 3042, 3142], "bonded_neighbours_Å": {"Ru52": "O66 2.04, 9 Ru at 2.52 to 2.88, Pt69 2.63", "Pt69": "C87 2.04, C91 2.06, C74 2.18, C83 2.38, O66 2.22, Ru52 2.63", "C83": "H84 1.09, H85 1.09, H86 1.13, Ru56 2.25, Pt69 2.38"}, "bader_charges_e": {"Ru52": 0.21, "Pt69": 0.52, "C83": -0.41, "sum over the atoms from the gas": -0.05}, "work_function_eV": 4.6, "dipole_e_Å": 0.29, "other_bonds_since_the_reactants": "Ru56–C83 and O66–Pt69 formed, and Pt69–C70, Pt69–C71, Pt69–C73 and Pt69–C75 parted"}, {"state": "the path's end", "is": "a minimum", "energy_eV": -1.25, "lengths_Å": {"Pt69–C83": 2.95, "Pt69–Ru52": 2.71, "C83–Ru52": 3.43}, "stiff_vibrations_per_cm": [1376, 1433, 2749, 3014, 3097], "bonded_neighbours_Å": {"Ru52": "O66 2.04, 9 Ru at 2.54 to 2.88, Pt69 2.71", "Pt69": "C91 2.02, C87 2.03, C74 2.16, O66 2.19, Ru52 2.71", "C83": "H86 1.09, H84 1.10, H85 1.12, Ru56 2.12"}, "bader_charges_e": {"Ru52": 0.18, "Pt69": 0.49, "C83": -0.25, "sum over the atoms from the gas": 0.05}, "work_function_eV": 4.43, "dipole_e_Å": 0.39, "other_bonds_since_the_reactants": "Ru56–C83 and O66–Pt69 formed, and Pt69–C70, Pt69–C71, Pt69–C73 and Pt69–C75 parted"}]}, "structures": {"about": "Positions in Å of the reacting groups and the atoms that hold them, with the vacuum along +z. The slab is periodic in its plane, so two bonded atoms may be printed a cell apart. The minima and saddles are r²SCAN+rVV10's.", "the path's start": "Ru52 -2.70 7.88 12.30; Ru56 -0.02 7.79 12.32; Ru64 -5.39 7.79 12.31; O66 -2.69 6.23 13.47; Pt69 -2.65 7.86 14.96; C70 -2.98 4.09 15.78; C71 -1.65 4.34 16.33; C72 -0.58 3.31 16.45; C73 -1.60 5.64 16.73; C74 -2.88 6.30 16.43; C75 -3.72 5.22 15.85; H76 -3.33 3.12 15.43; H77 0.33 3.73 16.86; H78 -0.35 2.87 15.47; H79 -0.91 2.48 17.09; H80 -0.76 6.12 17.21; H81 -3.33 6.89 17.23; H82 -4.75 5.34 15.55; C83 -0.52 7.72 14.90; H84 -0.18 6.69 14.79; H85 -0.03 8.12 15.80; H86 0.00 8.41 14.15; C87 -2.51 9.39 16.29; H88 -2.10 9.02 17.23; H89 -3.49 9.84 16.46; H90 -1.82 10.14 15.87; C91 -4.76 8.03 14.98; H92 -5.22 7.63 15.90; H93 -5.13 9.05 14.86; H94 -5.25 7.33 14.23", "the saddle": "Ru52 -2.72 7.87 12.28; Ru56 -0.04 7.80 12.36; Ru64 -5.39 7.79 12.30; O66 -2.69 6.23 13.49; Pt69 -2.39 7.94 14.89; C70 -2.49 4.27 15.96; C71 -1.14 4.62 16.43; C72 0.00 3.67 16.50; C73 -1.16 5.93 16.80; C74 -2.48 6.50 16.53; C75 -3.28 5.36 16.04; H76 -2.78 3.28 15.63; H77 0.89 4.13 16.91; H78 0.24 3.29 15.50; H79 -0.25 2.79 17.10; H80 -0.33 6.48 17.23; H81 -2.93 7.13 17.30; H82 -4.33 5.41 15.77; C83 -0.04 7.71 14.61; H84 0.21 6.72 14.97; H85 -0.08 8.43 15.43; H86 0.90 8.13 14.14; C87 -2.16 9.55 16.11; H88 -1.77 9.21 17.08; H89 -3.11 10.06 16.26; H90 -1.44 10.23 15.65; C91 -4.43 8.11 15.13; H92 -4.76 7.76 16.11; H93 -4.78 9.14 14.98; H94 -4.95 7.43 14.40", "the path's end": "Ru52 -2.70 7.88 12.33; Ru56 -0.01 7.79 12.32; Ru64 -5.39 7.79 12.30; O66 -2.73 6.22 13.51; Pt69 -2.89 7.79 15.03; C70 -2.64 4.15 15.81; C71 -1.35 4.63 16.29; C72 -0.09 3.84 16.24; C73 -1.52 5.89 16.79; C74 -2.92 6.30 16.59; C75 -3.58 5.11 16.00; H76 -2.82 3.16 15.40; H77 0.72 4.35 16.77; H78 0.23 3.69 15.20; H79 -0.22 2.85 16.67; H80 -0.76 6.50 17.25; H81 -3.42 6.82 17.40; H82 -4.63 5.05 15.76; C83 0.00 7.86 14.43; H84 0.85 7.32 14.86; H85 -0.87 7.31 14.85; H86 0.00 8.89 14.81; C87 -2.83 9.37 16.28; H88 -3.27 9.14 17.26; H89 -3.37 10.22 15.84; H90 -1.78 9.63 16.41; C91 -4.90 7.92 15.07; H92 -5.29 7.53 16.02; H93 -5.24 8.95 14.93; H94 -5.33 7.22 14.30"}, "notes_on_the_results": {"doubts": ["The path's start lies 0.44 eV above the adsorbed complex. No path up to it was converged, so a higher saddle may lie there. Or a much easier way may start from that complex.", "The path starts where Pt69–C70, Pt69–C71 and Pt69–C73 parted already. No path up to there was converged, so a higher saddle may come first."]}, "run_times": ["search for the step's paths with the learned potential PET-MAD and D3(BJ) (94 atoms): 2,507 s on 16 vCPUs (AMD EPYC).", "first guesses at the step's saddles with the learned potential PET-MAD and D3(BJ) (94 atoms): 254 s on 16 vCPUs (AMD EPYC).", "searches for saddles and their ends with a learned potential, and not DFT, 3 runs (94 atoms): 43 to 374 s each on one shared H100.", "turning groups about their bonds, with no energies: 2 s on 4 vCPUs (AMD EPYC).", "relaxations with a learned potential, and not DFT, 2 runs (94 atoms): 44 to 53 s each on one shared H100.", "checks of the proposed structures with the learned potential PET-MAD and D3(BJ), 2 runs (94 atoms): 22 to 110 s each on 8 vCPUs (AMD EPYC).", "r²SCAN+rVV10 relaxation in our DFT code, with the learned potential PET-MAD choosing the steps, 9 runs (68 to 94 atoms): 89 to 1,664 s each on 16 vCPUs (AMD EPYC, Intel Xeon, Intel Xeon Platinum 8259CL, Intel Xeon Platinum 8488C).", "r²SCAN+rVV10 single point in our DFT code, with a search for lower electronic states, 12 runs (68 to 94 atoms): 955 to 4,412 s each on 16 vCPUs (AMD EPYC, Intel Xeon, Intel Xeon 6975P-C, Intel Xeon Platinum 8259CL).", "r²SCAN+rVV10 relaxation of a molecule in our DFT code, with the learned potential PET-MAD choosing the steps (26 atoms): 58 s on 8 vCPUs (AMD EPYC).", "r²SCAN+rVV10 single point of a molecule in our DFT code, with a search for lower electronic states (26 atoms): 50 s on 8 vCPUs (AMD EPYC).", "r²SCAN+rVV10 search for saddles and their ends in our DFT code, with the learned potential PET-MAD choosing the steps (94 atoms): 26,577 s on 16 vCPUs (Intel Xeon).", "search for the lowest product with the learned potential PET-MAD and D3(BJ) (94 atoms): 358 s on 16 vCPUs (Intel Xeon).", "rev-vdW-DF2 single point in our DFT code, with a search for lower electronic states, 2 runs (68 to 94 atoms): 441 to 1,139 s each on 16 vCPUs (Intel Xeon).", "RPBE single point in our DFT code, with a search for lower electronic states, 2 runs (68 to 94 atoms): 407 to 777 s each on 16 vCPUs (AMD EPYC, Intel Xeon).", "rev-vdW-DF2 single point of a molecule in our DFT code, with a search for lower electronic states (26 atoms): 46 s on 8 vCPUs (AMD EPYC).", "RPBE single point of a molecule in our DFT code, with a search for lower electronic states (26 atoms): 22 s on 8 vCPUs (AMD EPYC).", "rev-vdW-DF2 single points on 3 structures in our DFT code, with a search for lower electronic states (94 atoms): 2,425 s on 16 vCPUs (Intel Xeon).", "RPBE single points on 3 structures in our DFT code, with a search for lower electronic states (94 atoms): 2,957 s on 16 vCPUs (Intel Xeon).", "r²SCAN+rVV10 force constants by finite differences in our DFT code, 4 runs (68 to 94 atoms): 188 to 3,559 s each on 16 vCPUs (AMD EPYC, Intel Xeon).", "r²SCAN+rVV10 force constants by finite differences in our DFT code (26 atoms): 620 s on 8 vCPUs (AMD EPYC 9755)."]}